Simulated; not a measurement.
{"formula": "TlCoF5", "space_group": "C2/c", "property": "relaxed structure and formation energy", "method": {"name": "r²SCAN+U (U = 2.3 eV on Co)", "program": "our DFT code", "known_error": "On oxides and halides with a U in our tests, it missed measured formation enthalpies by 0.03 eV per atom and volumes by 1% on average. Its competing phases and elements may have used any of our builds. Put on one zero, their energies agreed within 0.13 meV per atom in nine of ten, but about one magnetic run in fifty ended in another state."}, "notes": ["A learned potential took the relaxation's first steps, and DFT finished it. No distortion of lower symmetry was looked for, except any that an order of spins or orbitals brings, so the crystal may be unstable against one.", "The values with spin–orbit coupling rest on a further run, with no atom moved and the spins started along c. All the others leave it out. In our tests on six compounds, our DFT code and VASP differed by 0.01 eV per atom on average in the coupling's effect on the formation energy.", "The hull is built from a list of measured and predicted phases of these elements, in the same method. Most of those were relaxed by a learned potential and then loosely by DFT, which in a few left the potential's cell as it was.", "The energies of the metals with a U, and of O₂, F₂ and Cl₂, each have a shift that is fitted to measured formation enthalpies.", "In our tests on fluorides of Cr and Co, the method favoured the metal's higher valence by about 0.2 eV per metal atom, which bears on the energy above the hull.", "A label such as F1 counts that element's sites, in the structure's order.", "The formation energy is relative to hcp Tl, Co's fitted energy and F₂'s fitted energy.", "Our list of phases has no other structure of this formula, so none was compared.", "Its gap is called direct or indirect in the zone of the magnetic cell, which is twice as large as the crystal's primitive cell and folds its bands.", "In our tests on five chlorides and bromides, the gap in r²SCAN with a U was up to 1.5 eV too narrow. We have tested no fluoride, whose gap may be several eV too narrow.", "r²SCAN+U can choose the wrong magnetic order, or give one to a crystal that really has none."], "caution": "Some of these results are doubtful; see the notes after them.", "values": {"formation_energy_eV_per_atom": -2.143, "energy_above_hull_meV_per_atom": 25, "band_gap_eV": 1.23, "gap_is_direct": true, "least_direct_gap_eV": 1.23, "density_g_per_cm3": 5.89, "volume_Å3_per_atom": 14.44, "magnetic_order": "antiferromagnetic", "kind_of_order_is_decided_in_this_method": true, "net_moment_μB_per_formula_unit": 0.0, "formation_energy_with_spin_orbit_eV_per_atom": -2.123, "band_gap_with_spin_orbit_eV": 1.25, "dimensions_of_bonding": 3, "is_polar": false, "nearest_neighbours_Å": {"Co–F": 2.0, "Tl–F": 2.09}, "neighbours": {"Tl": "7 F at 2.09 to 2.39 Å [distorted TlF₇ pentagonal bipyramid]", "Co": "6 F (4 at 2.00 and 2 at 2.06 Å) [CoF₆ octahedron, angles 79 to 101°]", "F1": "2 Co at 2.00 Å (140° apart) and 1 Tl at 2.27 Å", "F2": "1 Co at 2.06 Å and 2 Tl at 2.26 and 2.39 Å", "F3": "1 Co at 2.00 Å and 1 Tl at 2.09 Å (Co–F–Tl 173°)"}, "shortest_distances_of_other_pairs_Å": {"Tl–Co": 3.51, "Co–Co": 3.76, "Tl–Tl": 3.82}, "lowest_mixture_of_other_formulas": [{"formula": "TlF3", "space_group": "Pnma", "share_of_atoms": 0.571, "formation_energy_eV_per_atom": -2.022, "structure_is_from": "the Materials Project"}, {"formula": "CoF2", "space_group": "P4_2/mnm", "share_of_atoms": 0.429, "formation_energy_eV_per_atom": -2.363, "structure_is_from": "the Materials Project"}], "energy_above_that_mixture_meV_per_atom": 25}, "structure": {"cell": {"a": 8.924, "b": 6.604, "c": 7.523, "beta": 114.23}, "sites": [["Tl", "4e", 0, 0.4485, 0.25], ["Co", "4a", 0, 0, 0], ["F", "4e", 0, 0.1048, 0.25], ["F", "8f", 0.018, 0.3069, 0.9675], ["F", "8f", 0.2437, 0.0401, 0.6311]], "relaxed_in": "r²SCAN+U (U = 2.3 eV on Co)", "before_relaxation": {"source": "a calculated one from the Alexandria database", "space_group": "C2/c", "cell": {"a": 9.033, "b": 6.68, "c": 7.635, "beta": 114.33}, "sites": [["Tl", "4e", 0, 0.4491, 0.25], ["Co", "4a", 0, 0, 0], ["F", "4e", 0, 0.1022, 0.25], ["F", "8f", 0.018, 0.3054, 0.9684], ["F", "8f", 0.243, 0.039, 0.6294]]}}, "notes_on_the_results": {"notes": ["Through its 7 F, Tl shares edges with 2 Tl and 2 Co, and corners with 4 Co. Through its 6 F, Co shares edges with 2 Tl, and corners with 4 Tl and 2 Co (Co–F–Co 140°).", "The relaxed crystal is itself among the listed phases, one from Alexandria.", "Occupations of the d shells' natural orbitals, out of 1 for each spin, with U = 2.3 eV on Co: Co, majority 1.00 × 3, 0.99, 0.98 and minority 1.00, 0.99, 0.09, 0.08, 0.03.", "The electrons with a U may settle in several states, and this is the lowest that a search found in this cell."]}, "run_times": {"relaxation_and_ground_state": ["The learned potential PET-OMat, first guess at the structure, which DFT may not use (14 atoms): 8 s on 4 vCPUs (Intel Xeon).", "Our DFT code, r²SCAN+U single point, 15 runs: from 9 s (14 atoms, 32 k-points, light settings) to 46 s (28 atoms, 21 k-points, spin-polarised, light settings) on 4 vCPUs, summing to 5.9 min.", "Our DFT code, r²SCAN+U single point, 4 runs (spin-polarised): from 7 s (28 atoms, 24 k-points, light settings) to 50 s (28 atoms, 96 k-points) on 16 vCPUs, summing to 84 s.", "Our DFT code, r²SCAN+U search for the lowest filling of the orbitals, 2 runs (spin-polarised, light settings): 60 s (28 atoms, 8 k-points) and 5.7 min (14 atoms, 16 k-points) on 4 vCPUs (Intel Xeon).", "Our DFT code, r²SCAN+U relaxation (14 atoms, 128 k-points, spin-polarised, 5 steps): 22 s on 16 vCPUs (Intel Xeon).", "Our DFT code, r²SCAN+U single point with band energies, 3 runs (28 atoms, spin-polarised): from 8 s (16 k-points, bands at 11 k-points) to 27 s (96 k-points, bands at 5 k-points) on 16 vCPUs, summing to 62 s.", "Our DFT code, r²SCAN+U+SOC single point with band energies (28 atoms, 16 k-points, bands at 11 k-points): 50 s on 16 vCPUs (Intel Xeon).", "Together these used 1.8 vCPU-hours."]}}